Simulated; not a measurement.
{"formula": "MgS", "space_group": "P4_2/mnm", "property": "orbital make-up of the electronic states", "method": {"name": "r²SCAN, with Löwdin's projections of the states", "program": "our DFT code", "known_error": "In our tests on 61 crystals, our DFT code and VASP agreed within 0.05 eV on a centre and 1 point on a share nine times in ten, but another choice of orbitals often changes a share by 10 to 60% of itself, and typically moves a centre by 0.1 eV, or by 0.3 for an early metal's d and 0.7 for a metal's p."}, "notes": ["Our DFT code projects the states on free atoms' orbitals, made orthogonal by Löwdin's method, and our own script averages over energy, so counts and shares are approximate.", "A shell's centre is the mean energy of the middle 80% of its filled states, over all its element's atoms, and its marks are the means around their 10% and 90% points. Its count includes its share of the bonds, so a formally empty shell has one too.", "Energies are from the valence-band top, and states are counted down to −17 eV. A shell may have gaps between its marks, so its centre is a mean and needn't be a level. Weight in a distant band can pull a mark far out, and the centre too.", "The shares of the highest filled and the lowest empty state are means over any states that are degenerate with them. Those within 0.3 eV can differ, since a flatter band nearby can outweigh that state.", "The remaining notes are on the crystal's structure and ground state.", "The gap in r²SCAN is typically 20 to 30% too narrow, by our tests."], "caution": "Some of these results are doubtful; see the notes after them.", "structure": {"cell": {"a": 6.824, "c": 4.064}, "sites": [["Mg", "4f", 0.1731, 0.1731, 0], ["S", "4g", 0.1885, 0.8115, 0]], "relaxed_in": "r²SCAN", "starting_structure": "a calculated one from the Alexandria database"}, "values": {"filled_shells": {"S 3p": {"electrons_per_atom": 5.5, "centre_eV": -1.34, "lower_mark_eV": -2.8, "upper_mark_eV": -0.4}}, "shares_within_0.3_eV_of_the_valence_band_top_percent": {"S 3p": 98, "the rest": 2}, "shares_within_0.3_eV_of_the_conduction_band_bottom_percent": {"S 3p": 3, "the rest": 97}, "shares_of_the_highest_filled_state_percent": {"S 3p": 98, "the rest": 2}, "shares_of_the_lowest_empty_state_percent": {"the rest": 100}}, "ground_state": {"method": "r²SCAN", "program": "our DFT code", "energy_above_hull_meV_per_atom": 51, "magnetic_order": "none"}, "notes_on_the_results": {"notes": ["The rest of the states lies in shells that aren't named, such as most elements' outer s, or in no orbital, as between the atoms. At the conduction-band bottom it is so large that the named shells are a poor description. Most metals' empty p shells aren't projected on, so their neighbours' counts and shares take in part of that weight.", "The remaining notes are on the crystal's structure and ground state.", "The crystal lies 51 meV per atom above another structure of this formula, a measured one (COD 9008672) in space group Fm-3m."]}, "run_times": {"this_property": ["Our DFT code, r²SCAN single point with density of states (8 atoms, 96 k-points, 896-point k-mesh for the density of states): 7 s on 16 vCPUs (AMD EPYC)."]}}